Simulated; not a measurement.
{"material": "amorphous SiO₂/largely crystalline HfO₂ with an oxide layer of 50% In and 50% Sc", "family": "dipole layers between amorphous silica and largely crystalline hafnia", "design": {"dopant": "In", "codopant": "Sc", "share": 50}, "added_cations_1e14_per_cm2": {"In": 3.63, "Sc": 3.63}, "method": "Learned potentials made this structure. NEP89 quenched the two films, and PET-MAD relaxed them, and then, with every mass set to 25 u, melted the middle of the stack at 5000 K, held it at 3200 K for 4.5 ps, cooled it to 1400 K in 9 ps and then to 100 K, and relaxed it. r²SCAN at 500 eV (PAW, Γ point, dipole correction) then relaxed it for up to 12 steps, towards 0.12 eV/Å. Atoms tagged 0 stayed where the potentials put them, and those tagged 2 moved as one body. The undoped stacks' and crystalline oxides' values were calculated beforehand in the DFT code, with the same PAW files. A threshold shift is the vacuum step of a blank, which is the same stack with a layer of HfO₂, less this stack's.", "check_against_measurements": "This method missed its check: for six elements, differences between mean shifts were 0.32 V off, where 0.25 was allowed and predicting no change gives 0.44. That supports a large change's direction, and not its size. The other quantities are unchecked. No measured shift was compared for In. Measured with Sc alone, in other stacks: −0.05 V for a whole film of its oxide, with fixed charge taken out (Adachi et al., ECS Transactions 11(4), 157, 2007).", "limits": "There is no silicon channel, gate metal or fixed charge, and the layer was put at the interface by hand. The potentials have no explicit long-range electrostatics. PET-MAD's energies favour large dipoles more than r²SCAN's do, so it probably exaggerates differences between layers. The slab's free faces can set its gap. The melt's height is fixed by an assumed volume for each oxide, which the added thickness mostly repeats.", "note": "This is one small glass. Its step scatters from glass to glass by 0.6 to 1.2 V, depending on the layer, so only the mean of many is a prediction. A state's shares are as the DFT code divides it among the atoms, and another division would give other shares.", "zero_of_the_shifts": "The blank only adds HfO₂ to HfO₂, which should shift nothing, yet its vacuum step lies 0.26 ± 0.05 V from that of the stack with no layer, for an unknown cause. So the zero of these shifts is unsure by about that much, and those from the blank were mostly more negative than the measured ones. This layer's mean shift is negative from the blank and positive from the stack with no layer, so the calculation doesn't show which way it moves a threshold.", "threshold_shift_of_all_cells_V": {"mean": -0.08, "standard_error": 0.066, "cells": 127, "mean_from_the_stack_with_no_layer": 0.192}, "r2SCAN": {"vacuum_step_hafnia_less_silica_eV": -1.371, "slab_gap_eV": 3.368, "highest_filled_state_shares": {"O": 0.95, "Si": 0.0, "Hf": 0.03, "Sc": 0.01, "In": 0.01}, "lowest_empty_state_shares": {"O": 0.54, "Si": 0.04, "Hf": 0.08, "Sc": 0.05, "In": 0.3}, "threshold_shift_V": -0.289, "largest_force_left_eV_per_angstrom": 1.115, "dopants": {"In": {"effective_coordination_number": 4.97, "oxygen_bond_angstrom": 2.148, "share_of_its_oxygens_on_Si": 0.56, "share_of_its_oxygens_on_Hf": 0.5}, "Sc": {"effective_coordination_number": 4.7, "oxygen_bond_angstrom": 2.084, "share_of_its_oxygens_on_Si": 0.35, "share_of_its_oxygens_on_Hf": 0.6}}, "Si_O_Si_bridges": 40, "oxygens_on_one_Si": 16, "O_O_bonds": 0}, "structure_from_the_learned_potentials": {"cell_angstrom": [10.5, 10.5, 29.0], "elements": "O O O O O O Si O O O O Si O Si O O O O O O Si Si O O O Si O O Si Si O O Si O O O Si Si O O O Si O Si O Si O O O O O Si Si Si O O Si Si O Si O Si O Si O O O Si O O O Si O Hf Hf O O Hf O Hf Hf O O Hf O O Hf O O O O O Hf Hf Hf O O O O O O Hf O Hf O O O Hf O Hf O Hf Hf Hf O O Hf O O O O O O Hf O O O O O O O O Hf O O O Hf Hf O O Hf Hf O O O O Sc In In Sc O O Sc O In In O O O O O O O Sc", "tags": "01110010100100101010101110010100001011001011010001100111001001001101110112221122112222222111111122212222122211122111112121111222112112212122211111111111111111111111", "positions_angstrom": [[5.513, 0.102, 5.648], [9.673, 0.856, 10.084], [2.128, 4.069, 15.49], [6.144, 7.106, 10.516], [1.048, 9.253, 6.412], [4.401, 6.578, 8.536], [4.353, 3.676, 9.778], [0.268, 1.223, 5.607], [6.241, 9.517, 12.76], [9.171, 1.807, 7.593], [7.974, 6.078, 5.479], [3.412, 2.006, 11.98], [6.774, 4.021, 6.457], [9.333, 6.546, 8.22], [7.977, 0.812, 12.079], [2.059, 8.61, 8.725], [2.279, 9.318, 13.289], [5.366, 3.629, 8.539], [9.375, 6.57, 9.803], [2.837, 3.448, 9.098], [5.082, 7.711, 9.464], [8.251, 4.642, 6.257], [7.236, 5.425, 12.078], [1.506, 9.593, 10.872], [4.77, 4.942, 10.717], [6.03, 10.327, 8.662], [4.247, 4.987, 6.494], [6.298, 0.028, 10.24], [10.263, 1.562, 8.745], [2.232, 8.304, 10.266], [8.074, 7.434, 7.666], [4.642, 2.486, 6.24], [9.298, 1.867, 5.973], [9.106, 3.44, 5.535], [9.675, 2.819, 11.962], [2.879, 0.58, 6.147], [7.217, 9.995, 11.503], [0.96, 0.782, 16.081], [4.71, 0.629, 8.121], [7.489, 8.835, 5.552], [4.188, 0.752, 12.69], [4.408, 0.924, 6.531], [1.716, 6.976, 10.987], [2.946, 2.818, 14.893], [7.22, 0.104, 7.608], [1.262, 5.799, 12.078], [5.75, 8.758, 8.425], [9.016, 5.047, 7.647], [2.831, 7.26, 6.591], [0.079, 0.426, 12.603], [4.689, 8.232, 14.701], [1.318, 0.357, 6.527], [1.547, 7.996, 7.318], [1.618, 3.244, 10.19], [10.149, 5.721, 12.391], [1.63, 4.469, 11.219], [7.268, 7.373, 6.232], [4.265, 6.544, 6.914], [8.227, 8.859, 11.122], [5.257, 3.793, 6.926], [1.049, 0.831, 8.064], [5.741, 5.906, 11.594], [5.643, 7.14, 6.272], [7.098, 10.354, 5.997], [4.537, 2.511, 10.918], [3.906, 8.399, 10.495], [0.276, 7.023, 7.6], [9.509, 1.268, 11.672], [2.043, 1.928, 11.123], [0.312, 2.994, 9.31], [8.124, 0.929, 5.335], [0.977, 9.592, 12.391], [2.107, 6.883, 16.036], [0.394, 1.925, 23.234], [0.395, 7.18, 23.233], [5.647, 3.078, 23.656], [7.203, 8.014, 16.645], [9.787, 8.494, 14.598], [9.149, 8.33, 23.657], [9.146, 9.765, 22.129], [8.845, 8.637, 17.819], [5.755, 5.439, 15.351], [2.14, 8.328, 23.659], [7.394, 7.182, 23.238], [7.394, 0.676, 21.648], [3.894, 0.676, 21.646], [2.145, 4.514, 22.136], [5.645, 8.329, 23.665], [9.145, 5.888, 23.606], [7.278, 5.203, 17.748], [2.265, 9.873, 20.012], [1.458, 0.568, 17.612], [6.601, 8.946, 14.931], [0.684, 5.388, 15.902], [5.73, 3.983, 16.665], [9.994, 1.962, 18.988], [7.398, 3.402, 21.841], [3.895, 5.927, 21.651], [0.398, 5.919, 21.653], [9.386, 4.94, 14.993], [0.396, 3.393, 21.844], [3.894, 7.178, 23.237], [5.642, 0.638, 23.603], [2.144, 9.763, 22.128], [6.226, 0.353, 15.329], [0.395, 8.643, 21.834], [2.148, 5.886, 23.607], [5.646, 4.518, 22.132], [7.422, 2.701, 14.132], [1.932, 8.546, 17.148], [5.624, 4.743, 20.068], [5.644, 9.766, 22.133], [9.149, 4.516, 22.135], [3.83, 5.613, 19.417], [2.633, 7.28, 18.878], [9.078, 4.732, 19.949], [0.48, 0.262, 19.396], [5.301, 7.229, 19.38], [2.143, 3.075, 23.664], [7.529, 2.907, 16.794], [3.895, 3.401, 21.847], [2.057, 4.796, 19.978], [0.041, 4.877, 17.692], [4.009, 8.912, 19.381], [4.26, 4.623, 17.762], [9.144, 0.635, 23.601], [3.896, 8.65, 21.848], [0.394, 0.669, 21.65], [9.108, 9.988, 19.967], [5.698, 9.978, 19.905], [7.394, 5.928, 21.653], [0.303, 8.897, 18.324], [7.032, 6.136, 19.561], [9.145, 3.077, 23.661], [5.643, 5.887, 23.606], [0.818, 9.655, 15.632], [7.395, 1.932, 23.23], [8.797, 3.39, 18.396], [7.394, 8.65, 21.847], [2.144, 0.633, 23.6], [3.894, 1.928, 23.232], [7.383, 0.57, 19.524], [3.693, 9.306, 17.521], [9.844, 7.33, 16.292], [7.996, 10.484, 17.668], [3.194, 2.999, 13.271], [8.755, 7.032, 11.553], [7.816, 6.132, 15.805], [4.202, 9.0, 12.739], [3.863, 6.387, 14.52], [10.438, 8.359, 12.726], [4.522, 2.777, 15.418], [0.357, 5.762, 19.545], [2.181, 1.437, 15.208], [5.717, 1.659, 13.829], [8.688, 4.13, 13.128], [10.097, 1.603, 15.919], [2.08, 5.994, 13.466], [4.81, 6.582, 12.732], [7.279, 2.464, 19.297], [8.033, 7.506, 14.103], [8.562, 9.912, 14.933], [8.622, 7.321, 19.209], [8.133, 1.298, 15.742]]}, "structure_after_r2SCAN": {"cell_angstrom": [10.5, 10.5, 29.0], "elements": "O O O O O O Si O O O O Si O Si O O O O O O Si Si O O O Si O O Si Si O O Si O O O Si Si O O O Si O Si O Si O O O O O Si Si Si O O Si Si O Si O Si O Si O O O Si O O O Si O Hf Hf O O Hf O Hf Hf O O Hf O O Hf O O O O O Hf Hf Hf O O O O O O Hf O Hf O O O Hf O Hf O Hf Hf Hf O O Hf O O O O O O Hf O O O O O O O O Hf O O O Hf Hf O O Hf Hf O O O O Sc In In Sc O O Sc O In In O O O O O O O Sc", "tags": "01110010100100101010101110010100001011001011010001100111001001001101110112221122112222222111111122212222122211122111112121111222112112212122211111111111111111111111", "positions_angstrom": [[5.513, 0.102, 5.648], [9.732, 0.84, 10.091], [1.883, 4.141, 15.323], [6.116, 7.054, 10.5], [1.048, 9.253, 6.412], [4.401, 6.578, 8.536], [4.348, 3.636, 9.774], [0.268, 1.223, 5.607], [6.187, 9.485, 12.663], [9.171, 1.807, 7.593], [7.974, 6.078, 5.479], [3.339, 1.952, 11.897], [6.774, 4.021, 6.457], [9.333, 6.546, 8.22], [8.107, 0.653, 12.127], [2.059, 8.61, 8.725], [2.209, 9.067, 13.354], [5.366, 3.629, 8.539], [9.355, 6.563, 9.796], [2.837, 3.448, 9.098], [5.084, 7.706, 9.455], [8.251, 4.642, 6.257], [7.132, 5.462, 12.137], [1.625, 9.631, 10.921], [4.742, 4.874, 10.754], [6.03, 10.327, 8.662], [4.247, 4.987, 6.494], [6.307, 0.115, 10.221], [10.263, 1.562, 8.745], [2.251, 8.315, 10.26], [8.074, 7.434, 7.666], [4.642, 2.486, 6.24], [9.298, 1.867, 5.973], [9.106, 3.44, 5.535], [9.716, 2.773, 11.961], [2.879, 0.58, 6.147], [7.208, 9.987, 11.452], [0.626, 1.116, 15.736], [4.71, 0.629, 8.121], [7.489, 8.835, 5.552], [3.973, 0.648, 12.61], [4.408, 0.924, 6.531], [1.668, 7.009, 10.952], [2.799, 2.93, 14.843], [7.22, 0.104, 7.608], [1.157, 5.822, 12.007], [5.75, 8.758, 8.425], [9.016, 5.047, 7.647], [2.831, 7.26, 6.591], [0.16, 0.39, 12.634], [4.616, 8.258, 14.694], [1.318, 0.357, 6.527], [1.547, 7.996, 7.318], [1.578, 3.287, 10.144], [10.049, 5.717, 12.26], [1.599, 4.514, 11.156], [7.268, 7.373, 6.232], [4.265, 6.544, 6.914], [8.135, 8.833, 10.922], [5.257, 3.793, 6.926], [1.049, 0.831, 8.064], [5.648, 5.913, 11.614], [5.643, 7.14, 6.272], [7.098, 10.354, 5.997], [4.496, 2.421, 10.861], [3.917, 8.393, 10.47], [0.276, 7.023, 7.6], [9.579, 1.219, 11.688], [1.94, 1.988, 11.118], [0.284, 3.026, 9.256], [8.124, 0.929, 5.335], [0.993, 9.514, 12.4], [2.035, 6.91, 15.881], [-0.043, 2.391, 22.836], [-0.043, 7.646, 22.834], [5.21, 3.544, 23.258], [7.037, 8.057, 16.518], [9.613, 8.659, 14.477], [8.711, 8.796, 23.259], [8.708, 10.231, 21.73], [8.514, 9.08, 17.589], [5.462, 5.397, 15.251], [1.702, 8.793, 23.26], [6.957, 7.647, 22.839], [6.957, 1.142, 21.25], [3.456, 1.142, 21.248], [1.707, 4.98, 21.737], [5.208, 8.795, 23.267], [8.708, 6.353, 23.208], [6.913, 5.518, 17.564], [1.819, 10.381, 19.636], [0.758, 1.417, 17.356], [6.446, 9.125, 14.835], [0.468, 5.536, 15.637], [5.4, 4.123, 16.865], [8.956, 2.19, 18.884], [6.961, 3.868, 21.443], [3.457, 6.393, 21.252], [-0.04, 6.384, 21.255], [9.154, 5.181, 14.76], [-0.041, 3.859, 21.445], [3.457, 7.644, 22.839], [5.204, 1.104, 23.204], [1.706, 10.229, 21.729], [6.006, 0.535, 15.046], [-0.043, 9.108, 21.436], [1.71, 6.351, 23.209], [5.209, 4.984, 21.733], [7.204, 2.688, 13.687], [1.578, 8.636, 16.772], [5.234, 5.282, 19.667], [5.207, 10.232, 21.735], [8.711, 4.982, 21.736], [3.375, 6.13, 19.077], [2.235, 7.804, 18.582], [8.655, 5.084, 19.635], [0.019, 0.677, 19.036], [4.887, 7.785, 19.007], [1.705, 3.541, 23.266], [7.501, 3.436, 16.201], [3.458, 3.867, 21.448], [1.603, 5.322, 19.597], [-0.377, 5.032, 17.394], [3.588, 9.49, 18.984], [3.788, 5.099, 17.46], [8.706, 1.101, 23.203], [3.458, 9.115, 21.45], [-0.043, 1.134, 21.251], [8.647, 10.266, 19.557], [5.295, 10.507, 19.509], [6.956, 6.394, 21.255], [-0.032, 9.425, 17.918], [6.607, 6.716, 19.202], [8.708, 3.543, 23.262], [5.205, 6.353, 23.207], [0.621, 9.968, 15.417], [6.958, 2.398, 22.832], [8.366, 3.855, 18.008], [6.956, 9.115, 21.448], [1.706, 1.099, 23.201], [3.456, 2.394, 22.833], [6.989, 1.172, 19.117], [3.128, 9.813, 17.135], [9.991, 7.555, 16.083], [7.453, 10.814, 17.363], [3.388, 3.002, 13.242], [8.629, 7.052, 11.5], [7.432, 6.166, 15.48], [4.142, 8.96, 12.695], [3.705, 6.437, 14.528], [10.327, 8.375, 12.622], [4.28, 2.868, 15.588], [-0.236, 6.215, 19.184], [2.011, 1.548, 14.963], [5.295, 1.97, 13.779], [8.611, 4.109, 12.976], [9.821, 1.898, 15.21], [1.903, 5.978, 13.434], [4.666, 6.635, 12.676], [6.349, 2.972, 18.422], [7.882, 7.691, 13.97], [8.399, 9.984, 15.205], [8.51, 7.546, 18.868], [7.865, 1.597, 15.364]]}, "run_times": ["melt and quench of 2 cells with the learned potential PET-MAD, 64 runs (164 atoms): 2,557 to 7,213 s each on 4 vCPUs (AMD EPYC, Intel Xeon).", "r²SCAN relaxation, 128 runs (164 atoms): 101 to 719 s each on 16 vCPUs (AMD EPYC, Intel Xeon).", "HSE06 single point, 4 runs (164 atoms): 594 to 761 s each on 16 vCPUs (AMD EPYC, Intel Xeon)."]}